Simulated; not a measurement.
{"formula": "Sr2SnTeSe5", "space_group": "Cmc2_1", "property": "electric field gradients and quadrupole couplings", "method": {"name": "r²SCAN+rVV10", "program": "dft", "known_error": "In our tests on 74 crystals, 83 quadrupole couplings of various elements lay typically 10% from the measured ones, and within 25% four times in five, though small ones can be far off."}, "notes": ["The gradients are for atoms at rest. Vzz is the tensor's principal value of largest size. A coupling is the size of eQVzz/h, for the isotope's tabulated quadrupole moment Q (Stone, IAEA, INDC(NDS)-0833, 2021). A site's number counts its element's sites in the structure's order.", "Spin–orbit coupling is left out, which can move the gradients at and beside Sn and Te. In our tests it moved some heavy elements' by next to nothing, and Bi's in Bi₂Se₃ by over half."], "structure": {"cell": {"a": 4.687, "b": 17.575, "c": 12.686}, "sites": [["Sr", "4a", 0, 0.1084, 0], ["Sr", "4a", 0, 0.1294, 0.3542], ["Sn", "4a", 0, 0.4399, 0.2583], ["Te", "4a", 0, 0.2138, 0.6407], ["Se", "4a", 0, 0.0281, 0.6729], ["Se", "4a", 0, 0.288, 0.0405], ["Se", "4a", 0, 0.313, 0.3596], ["Se", "4a", 0, 0.3577, 0.6774], ["Se", "4a", 0, 0.4823, 0.9305]], "relaxed_in": "r²SCAN+rVV10", "starting_structure": "a calculated one from the Alexandria database"}, "values": {"sites": {"Sr1": {"Vzz_1e21_V_per_m2": 3.62, "asymmetry": 0.14, "Vzz_axis": "at 60° to its shortest bond (to Se)", "isotope": "87Sr", "quadrupole_coupling_size_MHz": 26.7, "highest_NQR_line_MHz": 4.45}, "Sr2": {"Vzz_1e21_V_per_m2": 3.8, "asymmetry": 0.17, "Vzz_axis": "at 88° to its shortest bond (to Se)", "isotope": "87Sr", "quadrupole_coupling_size_MHz": 28.0, "highest_NQR_line_MHz": 4.65}, "Sn": {"Vzz_1e21_V_per_m2": -7.84, "asymmetry": 0.76}, "Te": {"Vzz_1e21_V_per_m2": -63.0, "asymmetry": 0.05}, "Se1": {"Vzz_1e21_V_per_m2": 33.4, "asymmetry": 0.24}, "Se2": {"Vzz_1e21_V_per_m2": 44.2, "asymmetry": 0.59}, "Se3": {"Vzz_1e21_V_per_m2": 28.9, "asymmetry": 0.17}, "Se4": {"Vzz_1e21_V_per_m2": 41.7, "asymmetry": 0.14}, "Se5": {"Vzz_1e21_V_per_m2": 22.3, "asymmetry": 0.36}}}, "ground_state": {"method": "r²SCAN+rVV10", "program": "dft", "energy_above_hull_meV_per_atom": 119, "magnetic_order": "none"}, "notes_on_the_results": {"notes": ["At Sn, Te, Se1, Se2, Se3, Se4 and Se5, a coarser mesh of k-points may change the gradient by up to a quarter, or by 0.04 × 10²¹ V/m² where it is small."]}, "run_times": {"this_property": ["r²SCAN+rVV10 single point with electric field gradients, 2 runs (18 atoms): 47 s (180 k-points) and 60 s (432 k-points) on 16 vCPUs (AMD EPYC)."]}}